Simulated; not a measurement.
{"material": "amorphous Tb₁O₁.₂₉N₀.₁₄ on Si₃Ge", "family": "amorphous insulators on silicon, germanium and other cubic channels", "design": {"channel": "Si3Ge", "host": "Tb", "guest": null, "share": 0.5, "nitrogen": 0.1}, "what": "one periodic stack of amorphous Tb₁O₁.₂₉N₀.₁₄ and Si₃Ge(001), with two interfaces", "formula": "Tb46Ge24N8O73Si64", "method": "A stack is periodic, with two abrupt interfaces on Si₃Ge(001), and has no native oxide, interlayer, hydrogen or fixed charge. The insulator has just enough extra anions to take the electrons of the faces' cut bonds. The channel is an unstrained, ordered cell of eight atoms, and not a random alloy. The insulator was melted and quenched between the faces by the learned potential PET-MAD, with every mass set to 25 u, under restraints that keep the channel whole, its back bonds free of anions, the anions apart and the film unpolarised. Then r²SCAN relaxed it for up to about eight steps at one k-point, with the channel's inner planes held, and lined up the two sides by the potentials at their atoms. The insulator's edges are medians over 6 cells of the glass alone, which PET-MAD quenched and r²SCAN relaxed. They are from PBE0 with 1/ε∞ of exact exchange, in one snapshot of PET-MAD's zero-point and 300 K vibrations. The channel's edges are HSE06's at r²SCAN's lattice, with the valence edge raised as spin–orbit coupling raises r²SCAN's. The code is our DFT code, but for the channel's lattice and spin–orbit shift and the glass's ε∞, which are VASP's.", "check_against_measurements": {"summary": "This method failed its check, against internal photoemission from one group on 12 channels and photoemission from seven groups on silicon. Between channels, a change in the insulator's conduction edge over the channel's valence edge was 0.68 eV off (root mean square), where 0.5 was allowed and predicting no change gives 0.70. A change of insulator was 0.69 eV off for electrons, against 0.64, and 0.87 for holes, against 0.92. Without silica, both were about twice as far off as predicting no change. Against internal photoemission, the conduction edges of insulators other than silica lay 0.5 eV too low on silicon, on average, and 0.5 eV too high on germanium. Barriers for holes were 0.7 eV too high on average, and Al₂O₃'s and HfO₂'s on silicon 0.9 to 2.3 eV too high. Nine of the alloy channels weren't compared, SiGe among them. The channel's gap, which the barrier for electrons subtracts, is unchecked, as are the density, the permittivity and the bonds.", "properties": {}}, "known_limit": "Where our DFT code holds a lanthanide's 4f shell in the core, it uses pslibrary's PAW files with an added f projector. That projector was set by agreement with VASP, so a repeat in VASP isn't wholly independent.", "caveats": ["The potential feels no long-range field, and it sets where the ions near the interface end up, and so the interface's dipole. Melting eight pairs again in r²SCAN moved their mean barriers by up to 0.7 eV, and the standard errors leave that out.", "A stack has a gap if r²SCAN gives it over 0.3 eV at its one k-point. The others are averaged in, and the mean is unsound if they are the majority.", "The learned potential treated Tb as Y. DFT has Tb with its 4f shell in the core, so the edges leave out any 4f levels.", "By our own rule, a cell is partly crystallised if its cations' strongest Bragg peak is over half a perfect crystal's. Glassy ones have 0.15 to 0.4 of it, and some lie between.", "The hybrid's gaps of these glasses can miss those of real films by about 2 eV either way. Silica's is 9.9 eV against a measured 8.9 (Afanas'ev and Stesmans, 2000)."], "this_stack": {"electron_barrier_ev": 1.32, "hole_barrier_ev": 1.897, "r2scan_gap_at_one_k_point_ev": 1.028}, "mean_of_all_stacks": {"electron_barrier_ev": 1.836, "hole_barrier_ev": 1.381, "percent_with_a_gap": 80.0}, "partly_crystallised": false, "strongest_bragg_peak_of_the_cations": 0.288, "mean_atom_of_the_channel_faces": {"bonds_to_insulator_anions": 2.0, "bonds_to_insulator_cations": 0.0, "bonds_along_the_face": 0.0, "share_with_under_four_bonds": 0.062}, "largest_force_left_ev_angstrom": 0.124, "quench_ps": 13.8, "structure_from_learned_potential": {"lattice_angstrom": [[10.99, 0.0, 0.0], [0.0, 10.99, 0.0], [0.0, 0.0, 32.175]], "sites_fractional": [["Si", 0.0001, 0.0352, 0.4361], ["Si", 0.2203, 0.2284, 0.4327], ["Si", 0.9658, 0.4837, 0.4326], ["Si", 0.2662, 0.7721, 0.4269], ["Si", 0.4705, 0.9909, 0.4346], ["Si", 0.7656, 0.2766, 0.4248], ["Si", 0.5072, 0.5289, 0.4248], ["Si", 0.7177, 0.7201, 0.4315], ["Ge", 0.1179, 0.3776, 0.389], ["Si", 0.3697, 0.1303, 0.3888], ["Ge", 0.107, 0.8793, 0.3918], ["Si", 0.3736, 0.6376, 0.3821], ["Ge", 0.6165, 0.3806, 0.3844], ["Si", 0.8768, 0.1342, 0.3853], ["Ge", 0.6197, 0.8786, 0.3912], ["Si", 0.8678, 0.6267, 0.3879], ["Si", 0.0012, 0.2522, 0.3418], ["Ge", 0.245, 0.9992, 0.3446], ["Si", 0.9961, 0.7488, 0.3446], ["Ge", 0.2489, 0.5008, 0.3427], ["Si", 0.4959, 0.2476, 0.343], ["Ge", 0.7496, 0.001, 0.3444], ["Si", 0.5036, 0.7567, 0.3416], ["Ge", 0.7504, 0.5018, 0.3414], ["Si", 0.1236, 0.1264, 0.2989], ["Si", 0.3764, 0.3736, 0.2989], ["Si", 0.1236, 0.6264, 0.2989], ["Si", 0.3764, 0.8736, 0.2989], ["Si", 0.6236, 0.1264, 0.2989], ["Si", 0.8764, 0.3736, 0.2989], ["Si", 0.6236, 0.6264, 0.2989], ["Si", 0.8764, 0.8736, 0.2989], ["Si", 0.9986, 0.0014, 0.2571], ["Si", 0.2514, 0.2486, 0.2571], ["Si", 0.9986, 0.5014, 0.2571], ["Si", 0.2514, 0.7486, 0.2571], ["Si", 0.4986, 0.0014, 0.2571], ["Si", 0.7514, 0.2486, 0.2571], ["Si", 0.4986, 0.5014, 0.2571], ["Si", 0.7514, 0.7486, 0.2571], ["Ge", 0.1236, 0.3736, 0.2144], ["Si", 0.3764, 0.1264, 0.2144], ["Ge", 0.1236, 0.8736, 0.2144], ["Si", 0.3764, 0.6264, 0.2144], ["Ge", 0.6236, 0.3736, 0.2144], ["Si", 0.8764, 0.1264, 0.2144], ["Ge", 0.6236, 0.8736, 0.2144], ["Si", 0.8764, 0.6264, 0.2144], ["Si", 0.9986, 0.2486, 0.1708], ["Ge", 0.2514, 0.0014, 0.1708], ["Si", 0.9986, 0.7486, 0.1708], ["Ge", 0.2514, 0.5014, 0.1708], ["Si", 0.4986, 0.2486, 0.1708], ["Ge", 0.7514, 0.0014, 0.1708], ["Si", 0.4986, 0.7486, 0.1708], ["Ge", 0.7514, 0.5014, 0.1708], ["Si", 0.1236, 0.1264, 0.1281], ["Si", 0.3764, 0.3736, 0.1281], ["Si", 0.1236, 0.6264, 0.1281], ["Si", 0.3764, 0.8736, 0.1281], ["Si", 0.6236, 0.1264, 0.1281], ["Si", 0.8764, 0.3736, 0.1281], ["Si", 0.6236, 0.6264, 0.1281], ["Si", 0.8764, 0.8736, 0.1281], ["Si", 0.0041, 0.9959, 0.0865], ["Si", 0.246, 0.2522, 0.0878], ["Si", 0.9986, 0.4987, 0.0853], ["Si", 0.2527, 0.747, 0.0847], ["Si", 0.5004, 0.0037, 0.0872], ["Si", 0.759, 0.2442, 0.084], ["Si", 0.5012, 0.5056, 0.0831], ["Si", 0.7446, 0.752, 0.0857], ["Ge", 0.1142, 0.3601, 0.0413], ["Si", 0.3729, 0.1293, 0.048], ["Ge", 0.1137, 0.8598, 0.042], ["Si", 0.3906, 0.6488, 0.038], ["Ge", 0.6277, 0.3665, 0.0419], ["Si", 0.9035, 0.1283, 0.0412], ["Ge", 0.6228, 0.8847, 0.0412], ["Si", 0.873, 0.6291, 0.0454], ["Si", 0.05, 0.1981, 0.987], ["Ge", 0.2472, 0.9995, 0.0075], ["Si", 0.9641, 0.7572, 0.9962], ["Ge", 0.2596, 0.4939, 0.0091], ["Si", 0.4682, 0.2674, 0.0027], ["Ge", 0.782, 0.9921, 0.0026], ["Si", 0.4756, 0.8221, 0.99], ["Ge", 0.7497, 0.5106, 0.0001], ["O", 0.795, 0.5603, 0.5577], ["O", 0.1981, 0.8363, 0.6506], ["O", 0.7331, 0.0722, 0.9581], ["O", 0.7853, 0.0401, 0.5566], ["O", 0.4955, 0.9159, 0.7347], ["O", 0.1693, 0.5344, 0.7906], ["Tb", 0.0924, 0.0042, 0.8004], ["Tb", 0.992, 0.644, 0.7703], ["O", 0.098, 0.2427, 0.7757], ["Tb", 0.2343, 0.3036, 0.828], ["Tb", 0.5541, 0.2832, 0.8475], ["O", 0.4201, 0.2306, 0.5459], ["Tb", 0.6338, 0.7537, 0.7237], ["O", 0.7689, 0.7653, 0.4768], ["O", 0.3897, 0.6106, 0.9026], ["O", 0.0249, 0.5294, 0.4764], ["Tb", 0.6256, 0.6412, 0.5193], ["O", 0.2776, 0.9822, 0.7832], ["O", 0.9831, 0.7739, 0.5591], ["O", 0.9032, 0.0912, 0.8132], ["Tb", 0.7965, 0.9239, 0.812], ["O", 0.6356, 0.5981, 0.9771], ["O", 0.5065, 0.2237, 0.9565], ["Tb", 0.8294, 0.0827, 0.6243], ["O", 0.2481, 0.2992, 0.6047], ["O", 0.0045, 0.5285, 0.6172], ["N", 0.406, 0.3773, 0.8003], ["O", 0.8439, 0.9441, 0.8832], ["O", 0.1522, 0.7789, 0.8873], ["Tb", 0.4939, 0.7883, 0.6007], ["O", 0.2028, 0.5061, 0.9574], ["Tb", 0.1591, 0.401, 0.7315], ["O", 0.992, 0.6764, 0.955], ["O", 0.26, 0.2864, 0.4776], ["O", 0.1956, 0.4254, 0.8806], ["Tb", 0.568, 0.095, 0.5694], ["O", 0.3848, 0.6159, 0.6222], ["Tb", 0.906, 0.8826, 0.7041], ["O", 0.5551, 0.5701, 0.7369], ["O", 0.6845, 0.7895, 0.5662], ["O", 0.486, 0.0296, 0.4833], ["Tb", 0.2742, 0.0937, 0.9076], ["O", 0.9279, 0.0186, 0.4802], ["Tb", 0.3736, 0.2667, 0.6645], ["Tb", 0.2283, 0.6447, 0.668], ["O", 0.9732, 0.8169, 0.8101], ["O", 0.7586, 0.6773, 0.8776], ["O", 0.6266, 0.0732, 0.6344], ["Tb", 0.5274, 0.5431, 0.6656], ["O", 0.8701, 0.3725, 0.4447], ["Tb", 0.8528, 0.1996, 0.5228], ["N", 0.6137, 0.7419, 0.6568], ["Tb", 0.6956, 0.4027, 0.5897], ["O", 0.5295, 0.2167, 0.7089], ["Tb", 0.2031, 0.6099, 0.8538], ["Tb", 0.6289, 0.052, 0.7028], ["O", 0.9909, 0.5756, 0.8723], ["Tb", 0.8919, 0.283, 0.7906], ["Tb", 0.9143, 0.5072, 0.6785], ["Tb", 0.043, 0.3152, 0.6119], ["O", 0.7325, 0.5161, 0.6471], ["O", 0.1192, 0.1239, 0.4463], ["Tb", 0.809, 0.4982, 0.8508], ["O", 0.8749, 0.8684, 0.9795], ["Tb", 0.3502, 0.8831, 0.5161], ["O", 0.8856, 0.4905, 0.7878], ["Tb", 0.0007, 0.5784, 0.5495], ["O", 0.3129, 0.7262, 0.7205], ["Tb", 0.4312, 0.8959, 0.8113], ["Tb", 0.5988, 0.6217, 0.9133], ["Tb", 0.6481, 0.9738, 0.9021], ["Tb", 0.9258, 0.136, 0.883], ["Tb", 0.9473, 0.765, 0.8919], ["N", 0.3389, 0.444, 0.7002], ["O", 0.898, 0.8745, 0.6357], ["O", 0.2392, 0.711, 0.4719], ["Tb", 0.2221, 0.1854, 0.5414], ["O", 0.7061, 0.2203, 0.4663], ["O", 0.3882, 0.9551, 0.8786], ["N", 0.3506, 0.9068, 0.975], ["O", 0.8462, 0.2715, 0.6003], ["Tb", 0.0903, 0.9142, 0.6021], ["O", 0.3623, 0.8829, 0.4419], ["Tb", 0.3662, 0.4179, 0.9188], ["N", 0.0171, 0.3338, 0.6865], ["O", 0.6689, 0.2553, 0.5433], ["Tb", 0.8441, 0.8763, 0.5249], ["O", 0.5389, 0.8085, 0.9426], ["O", 0.7465, 0.9109, 0.7457], ["O", 0.6877, 0.3128, 0.7957], ["O", 0.8289, 0.4407, 0.9565], ["O", 0.511, 0.3806, 0.6253], ["O", 0.0382, 0.0998, 0.6275], ["O", 0.3664, 0.2438, 0.8795], ["O", 0.3766, 0.3822, 0.9902], ["Tb", 0.2322, 0.5068, 0.4788], ["O", 0.6153, 0.9246, 0.8369], ["Tb", 0.3306, 0.7981, 0.914], ["O", 0.4278, 0.4596, 0.4609], ["Tb", 0.3719, 0.4506, 0.5786], ["N", 0.6135, 0.6165, 0.4476], ["O", 0.842, 0.077, 0.693], ["O", 0.9882, 0.2515, 0.944], ["O", 0.4361, 0.9543, 0.573], ["O", 0.8536, 0.69, 0.7182], ["Tb", 0.5295, 0.3049, 0.4973], ["Tb", 0.0578, 0.1369, 0.6953], ["Tb", 0.2887, 0.9306, 0.7156], ["O", 0.4512, 0.725, 0.5368], ["O", 0.3596, 0.7135, 0.8195], ["O", 0.2574, 0.1204, 0.6909], ["O", 0.0796, 0.5813, 0.7111], ["O", 0.0367, 0.2608, 0.5437], ["N", 0.166, 0.1055, 0.9716], ["N", 0.6058, 0.4218, 0.8933], ["Tb", 0.7837, 0.7086, 0.617], ["O", 0.2044, 0.5114, 0.5427], ["O", 0.9033, 0.3209, 0.8587], ["Tb", 0.5441, 0.3669, 0.7514], ["O", 0.1261, 0.1096, 0.8631], ["Tb", 0.6936, 0.2839, 0.9382], ["Tb", 0.3626, 0.5883, 0.7659], ["Tb", 0.0248, 0.464, 0.9288], ["O", 0.071, 0.9581, 0.7322], ["O", 0.5436, 0.4681, 0.5409], ["O", 0.6876, 0.1627, 0.884], ["O", 0.195, 0.986, 0.5466]]}, "structure_after_r2scan": {"lattice_angstrom": [[10.99, 0.0, 0.0], [0.0, 10.99, 0.0], [0.0, 0.0, 32.175]], "sites_fractional": [["Si", 0.0028, 0.033, 0.4332], ["Si", 0.2214, 0.2266, 0.4303], ["Si", 0.9666, 0.4817, 0.4305], ["Si", 0.2674, 0.7693, 0.4249], ["Si", 0.4707, 0.9881, 0.4327], ["Si", 0.7662, 0.275, 0.4228], ["Si", 0.5076, 0.5271, 0.4234], ["Si", 0.7194, 0.7186, 0.4296], ["Ge", 0.1185, 0.3769, 0.3881], ["Si", 0.3713, 0.1293, 0.388], ["Ge", 0.1075, 0.8761, 0.3909], ["Si", 0.3749, 0.636, 0.3808], ["Ge", 0.6158, 0.3788, 0.3837], ["Si", 0.8772, 0.1331, 0.3841], ["Ge", 0.6214, 0.8783, 0.3909], ["Si", 0.8692, 0.6263, 0.3871], ["Si", 0.0012, 0.2516, 0.341], ["Ge", 0.2456, 0.9983, 0.344], ["Si", 0.996, 0.7478, 0.3435], ["Ge", 0.2491, 0.5005, 0.342], ["Si", 0.4958, 0.2469, 0.3421], ["Ge", 0.7496, 0.0004, 0.3434], ["Si", 0.5045, 0.7572, 0.3411], ["Ge", 0.7506, 0.5015, 0.341], ["Si", 0.1236, 0.1264, 0.2989], ["Si", 0.3764, 0.3736, 0.2989], ["Si", 0.1236, 0.6264, 0.2989], ["Si", 0.3764, 0.8736, 0.2989], ["Si", 0.6236, 0.1264, 0.2989], ["Si", 0.8764, 0.3736, 0.2989], ["Si", 0.6236, 0.6264, 0.2989], ["Si", 0.8764, 0.8736, 0.2989], ["Si", 0.9986, 0.0014, 0.2571], ["Si", 0.2514, 0.2486, 0.2571], ["Si", 0.9986, 0.5014, 0.2571], ["Si", 0.2514, 0.7486, 0.2571], ["Si", 0.4986, 0.0014, 0.2571], ["Si", 0.7514, 0.2486, 0.2571], ["Si", 0.4986, 0.5014, 0.2571], ["Si", 0.7514, 0.7486, 0.2571], ["Ge", 0.1236, 0.3736, 0.2144], ["Si", 0.3764, 0.1264, 0.2144], ["Ge", 0.1236, 0.8736, 0.2144], ["Si", 0.3764, 0.6264, 0.2144], ["Ge", 0.6236, 0.3736, 0.2144], ["Si", 0.8764, 0.1264, 0.2144], ["Ge", 0.6236, 0.8736, 0.2144], ["Si", 0.8764, 0.6264, 0.2144], ["Si", 0.9986, 0.2486, 0.1708], ["Ge", 0.2514, 0.0014, 0.1708], ["Si", 0.9986, 0.7486, 0.1708], ["Ge", 0.2514, 0.5014, 0.1708], ["Si", 0.4986, 0.2486, 0.1708], ["Ge", 0.7514, 0.0014, 0.1708], ["Si", 0.4986, 0.7486, 0.1708], ["Ge", 0.7514, 0.5014, 0.1708], ["Si", 0.1236, 0.1264, 0.1281], ["Si", 0.3764, 0.3736, 0.1281], ["Si", 0.1236, 0.6264, 0.1281], ["Si", 0.3764, 0.8736, 0.1281], ["Si", 0.6236, 0.1264, 0.1281], ["Si", 0.8764, 0.3736, 0.1281], ["Si", 0.6236, 0.6264, 0.1281], ["Si", 0.8764, 0.8736, 0.1281], ["Si", 0.0051, 0.9943, 0.0865], ["Si", 0.2464, 0.2518, 0.0876], ["Si", 0.9988, 0.4974, 0.0853], ["Si", 0.2539, 0.7461, 0.0845], ["Si", 0.5016, 0.0031, 0.0871], ["Si", 0.7599, 0.2437, 0.0841], ["Si", 0.5025, 0.5049, 0.083], ["Si", 0.7447, 0.7513, 0.0857], ["Ge", 0.1145, 0.3606, 0.0402], ["Si", 0.3735, 0.1281, 0.048], ["Ge", 0.1153, 0.8587, 0.0415], ["Si", 0.3925, 0.6485, 0.0373], ["Ge", 0.6288, 0.3653, 0.0417], ["Si", 0.9049, 0.1275, 0.0412], ["Ge", 0.624, 0.8839, 0.0406], ["Si", 0.8718, 0.6262, 0.0455], ["Si", 0.0503, 0.1972, 0.9872], ["Ge", 0.2483, 0.0001, 0.0074], ["Si", 0.9642, 0.7537, 0.9971], ["Ge", 0.2629, 0.4935, 0.0089], ["Si", 0.47, 0.2658, 0.0031], ["Ge", 0.7854, 0.9904, 0.0025], ["Si", 0.4768, 0.8222, 0.99], ["Ge", 0.7494, 0.5084, 0.9995], ["O", 0.797, 0.5565, 0.5563], ["O", 0.2066, 0.8299, 0.6485], ["O", 0.7409, 0.0691, 0.957], ["O", 0.7891, 0.0341, 0.5543], ["O", 0.498, 0.9098, 0.7342], ["O", 0.1708, 0.5249, 0.7898], ["Tb", 0.095, 0.9933, 0.8005], ["Tb", 0.9951, 0.6353, 0.7694], ["O", 0.0982, 0.2305, 0.7742], ["Tb", 0.2326, 0.2925, 0.8279], ["Tb", 0.5568, 0.2735, 0.8467], ["O", 0.4243, 0.2268, 0.544], ["Tb", 0.6346, 0.7478, 0.7235], ["O", 0.7709, 0.7619, 0.4752], ["O", 0.3913, 0.6042, 0.9003], ["O", 0.0245, 0.5271, 0.4747], ["Tb", 0.6275, 0.6373, 0.5174], ["O", 0.2815, 0.9787, 0.7823], ["O", 0.9882, 0.7675, 0.5584], ["O", 0.9053, 0.0814, 0.8131], ["Tb", 0.7993, 0.9136, 0.812], ["O", 0.6344, 0.5915, 0.975], ["O", 0.5095, 0.2224, 0.9568], ["Tb", 0.832, 0.0764, 0.6226], ["O", 0.2525, 0.2918, 0.6021], ["O", 0.0082, 0.5223, 0.6163], ["N", 0.4043, 0.3666, 0.7987], ["O", 0.8457, 0.9372, 0.8831], ["O", 0.1522, 0.7739, 0.8859], ["Tb", 0.4942, 0.7849, 0.5999], ["O", 0.2087, 0.5059, 0.9567], ["Tb", 0.1636, 0.3916, 0.7307], ["O", 0.9949, 0.6731, 0.9559], ["O", 0.2637, 0.2818, 0.4753], ["O", 0.1984, 0.4173, 0.8807], ["Tb", 0.5714, 0.0872, 0.5664], ["O", 0.3911, 0.6088, 0.6206], ["Tb", 0.9095, 0.8755, 0.7033], ["O", 0.5571, 0.562, 0.7368], ["O", 0.6849, 0.7853, 0.5653], ["O", 0.4878, 0.0234, 0.4818], ["Tb", 0.2788, 0.0861, 0.908], ["O", 0.9324, 0.0128, 0.4776], ["Tb", 0.3773, 0.2588, 0.6621], ["Tb", 0.2322, 0.6365, 0.6662], ["O", 0.9778, 0.8074, 0.8097], ["O", 0.7605, 0.6735, 0.8742], ["O", 0.6278, 0.0652, 0.6321], ["Tb", 0.5313, 0.5358, 0.6649], ["O", 0.8692, 0.372, 0.4425], ["Tb", 0.8561, 0.196, 0.5212], ["N", 0.6174, 0.7401, 0.6567], ["Tb", 0.6984, 0.3973, 0.5878], ["O", 0.5312, 0.2074, 0.7069], ["Tb", 0.2051, 0.6023, 0.8534], ["Tb", 0.6312, 0.0429, 0.7012], ["O", 0.9925, 0.5674, 0.8724], ["Tb", 0.8931, 0.2722, 0.7892], ["Tb", 0.9173, 0.5006, 0.6776], ["Tb", 0.0481, 0.3096, 0.6102], ["O", 0.7344, 0.5116, 0.6455], ["O", 0.122, 0.1205, 0.4438], ["Tb", 0.8122, 0.4893, 0.8497], ["O", 0.8754, 0.8642, 0.9796], ["Tb", 0.3491, 0.8771, 0.5141], ["O", 0.8879, 0.4811, 0.7862], ["Tb", 0.0028, 0.5718, 0.5481], ["O", 0.3184, 0.717, 0.7187], ["Tb", 0.4331, 0.8887, 0.8111], ["Tb", 0.6004, 0.6178, 0.9109], ["Tb", 0.6512, 0.9675, 0.9025], ["Tb", 0.9294, 0.1288, 0.8834], ["Tb", 0.9485, 0.7584, 0.8924], ["N", 0.3424, 0.4355, 0.6978], ["O", 0.9025, 0.87, 0.6344], ["O", 0.2413, 0.7083, 0.47], ["Tb", 0.2252, 0.1804, 0.539], ["O", 0.709, 0.2158, 0.4643], ["O", 0.387, 0.944, 0.8778], ["N", 0.354, 0.9098, 0.9744], ["O", 0.8502, 0.2643, 0.597], ["Tb", 0.0947, 0.9091, 0.6008], ["O", 0.3625, 0.8809, 0.4393], ["Tb", 0.3701, 0.4118, 0.9186], ["N", 0.0211, 0.3268, 0.6851], ["O", 0.6711, 0.2498, 0.541], ["Tb", 0.8509, 0.8704, 0.5229], ["O", 0.5392, 0.8035, 0.9427], ["O", 0.7501, 0.9042, 0.7449], ["O", 0.6885, 0.302, 0.7937], ["O", 0.8306, 0.4385, 0.9563], ["O", 0.5155, 0.374, 0.6234], ["O", 0.0412, 0.095, 0.626], ["O", 0.3697, 0.2362, 0.8786], ["O", 0.3776, 0.3792, 0.9902], ["Tb", 0.2326, 0.5032, 0.4767], ["O", 0.6169, 0.9206, 0.8366], ["Tb", 0.3288, 0.7901, 0.9152], ["O", 0.4302, 0.4588, 0.4603], ["Tb", 0.377, 0.4444, 0.5764], ["N", 0.615, 0.6149, 0.4451], ["O", 0.8444, 0.0703, 0.6919], ["O", 0.9886, 0.2492, 0.9439], ["O", 0.4333, 0.9502, 0.5714], ["O", 0.8565, 0.6823, 0.7172], ["Tb", 0.5325, 0.3003, 0.4944], ["Tb", 0.0593, 0.1297, 0.6946], ["Tb", 0.2924, 0.9244, 0.7147], ["O", 0.4516, 0.7194, 0.536], ["O", 0.3599, 0.7061, 0.818], ["O", 0.2588, 0.1131, 0.6888], ["O", 0.0847, 0.5732, 0.7102], ["O", 0.041, 0.2604, 0.5411], ["N", 0.1648, 0.104, 0.9712], ["N", 0.6108, 0.416, 0.8912], ["Tb", 0.7868, 0.7041, 0.616], ["O", 0.2064, 0.5054, 0.5411], ["O", 0.9067, 0.3113, 0.8566], ["Tb", 0.5433, 0.3573, 0.7502], ["O", 0.1303, 0.1044, 0.8628], ["Tb", 0.6975, 0.28, 0.9384], ["Tb", 0.365, 0.5794, 0.7654], ["Tb", 0.0289, 0.4597, 0.9301], ["O", 0.0761, 0.948, 0.7317], ["O", 0.5494, 0.4625, 0.539], ["O", 0.6909, 0.1568, 0.8837], ["O", 0.1938, 0.9805, 0.5442]]}, "definitions": "The barrier for holes is the channel's valence edge less the insulator's, and that for electrons is the insulator's conduction edge less the channel's. By our own rule, the glass's valence edge passes over one filled level for every 20 anions, which in oxides usually puts it 0.2 to 0.7 eV under the highest, and with nitrogen can put it further. Its conduction edge passes over up to as many empty levels that are spread over fewer than ten atoms.", "run_times": ["r²SCAN and HSE06 on the channel's crystal in our DFT code (8 atoms): 120 s on 16 vCPUs (Intel Xeon).", "melt, quench and vibrations of the glass with PET-MAD, 6 runs (97 atoms): 5,318 to 5,458 s each on 4 vCPUs (AMD EPYC).", "r²SCAN relaxation of the glass in our DFT code, 6 runs (97 atoms): 115 to 506 s each on 16 vCPUs (AMD EPYC, Intel Xeon).", "levels of the glass in our DFT code, once with HSE06 and twice with dielectric-dependent PBE0, 6 runs (97 atoms): 297 to 489 s each on 16 vCPUs (AMD EPYC, Intel Xeon).", "melt and quench of the insulator on the channel with PET-MAD, 10 runs (215 atoms): 557 to 1,071 s each on 16 vCPUs (AMD EPYC, Intel Xeon).", "r²SCAN relaxation of the stack in our DFT code, 10 runs (215 atoms): 243 to 434 s each on 16 vCPUs (AMD EPYC, Intel Xeon)."]}